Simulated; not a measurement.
{"formula": "RbHgSbSe3", "space_group": "P2_1/c", "property": "effective masses", "method": {"name": "r²SCAN+rVV10 without spin–orbit coupling or phonons, as the bare bands' conductivity masses, averaged over each edge's carriers at 300 K", "program": "The DFT code and BoltzTraP2 26.3.1", "known_error": "In our tests against HSE06 with spin–orbit coupling, r²SCAN's mean masses were 8% off for the electrons of 12 semiconductors and 13% off for the holes of nine, which were mostly too light."}, "notes": ["A carrier's mass is the harmonic mean over directions.", "The distance to the next band is the least at one k-point, among the states within 0.1 eV of the edge.", "Coordinates of k are in the reciprocal axes of the conventional cell.", "The remaining notes are on the crystal's structure and ground state.", "The gap in r²SCAN+rVV10 is typically 20 to 30% too narrow, by our tests."], "structure": {"cell": {"a": 7.716, "b": 11.276, "c": 8.885, "beta": 106.77}, "sites": [["Rb", "4e", 0.0083, 0.2364, 0.3786], ["Hg", "4e", 0.411, 0.7488, 0.4779], ["Sb", "4e", 0.4367, 0.0014, 0.2334], ["Se", "4e", 0.2241, 0.5504, 0.4558], ["Se", "4e", 0.2233, 0.5519, 0.9044], ["Se", "4e", 0.3647, 0.2295, 0.2165]], "relaxed_in": "r²SCAN+rVV10", "starting_structure": "a measured one from the Crystallography Open Database"}, "values": {"electron_mass_mₑ": 0.32, "electron_masses_by_direction_mₑ": {"at 2° from c": 0.23, "along b": 0.28, "at 2° from the normal to the bc plane": 0.79}, "electron_density_of_states_mass_mₑ": 0.36, "effective_density_of_conduction_states_at_300_K_per_cm3": 5.3e+18, "conduction_bottom_at": "Γ", "distance_to_the_next_conduction_band_eV": 0.65, "hole_mass_mₑ": 0.84, "hole_masses_by_direction_mₑ": {"at 3° from c": 0.61, "along b": 0.94, "at 3° from the normal to the bc plane": 1.1}, "hole_density_of_states_mass_mₑ": 1.2, "effective_density_of_valence_states_at_300_K_per_cm3": 3.4e+19, "valence_top_at": "near k = (0.08, 0, −0.43)", "distance_to_the_next_valence_band_eV": 0.0}, "ground_state": {"method": "r²SCAN+rVV10", "program": "dft", "energy_above_hull_meV_per_atom": 0, "magnetic_order": "none"}, "run_times": {"this_property": ["r²SCAN+rVV10 single point with band energies, 6 runs (24 atoms, 12 k-points): from 18 s (bands at 26 k-points) to 2.6 min (bands at 320 k-points) on 16 vCPUs (AMD EPYC), summing to 9.2 min.", "r²SCAN+rVV10 single point with band energies (24 atoms, 12 k-points, bands at 1 k-point): 25 s on 4 vCPUs (AMD EPYC).", "BoltzTraP2, band interpolation and Boltzmann transport (24 atoms, 6 bands, 687 irreducible k-points): 11 s on 4 vCPUs (AMD EPYC).", "Together these used 2.5 vCPU-hours."]}}